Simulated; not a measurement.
{"formula": "NbP", "space_group": "I4_1md", "property": "optical response and colour of a metal", "method": {"name": "r²SCAN", "program": "dft", "known_error": "In our tests on 21 metals, its reflectance near 633 nm missed the measured one by 4 percentage points in the median, but by 19 to 28 in copper, TiN and AuAl₂, and in an earlier test by 38 in VN."}, "notes": ["The spectrum is that of independent particles, without local fields or spin–orbit coupling. The free electrons' damping isn't calculated, but taken as 0.1 eV. The transitions between bands are smeared by 0.1 eV, and their lifetimes, which would smooth peaks and dips, are left out.", "A reflectance is a flat surface's at normal incidence, and the colour is that of its mirror reflection in daylight. They and ε are means over polarisations. The film is free-standing and has that mean ε, and the sunlight is AM1.5G. The sphere is far smaller than the wavelength, and a value for a range is a mean over photon energy."], "caution": "Some of these results are doubtful; see the notes after them.", "values": {"unscreened_plasma_energy_of_free_electrons_eV": null, "polarisation_of_plasmon_and_onset": "none, as they are those of the mean ε", "lowest_plasmon_eV": null, "interband_onset_eV": null, "reflectance_percent": {"450 nm": 46, "550 nm": 50, "633 nm": 51, "650 nm": 51}, "permittivity_at_633_nm": {"ε1": 11, "ε2": 22}, "interband_ε2": {"0.5 eV": 38, "0.75 eV": 31, "1 eV": 32, "1.25 eV": 21, "1.5 eV": 20, "2 eV": 22, "3 eV": 16, "5 eV": 16}, "colour_CIELAB": {"L*": 76, "a*": 1, "b*": 4, "C*": 4}, "sunlight_absorbed_by_an_opaque_piece_percent": 49, "daylight_through_a_10_nm_film_percent": 22, "width_of_hyperbolic_range_eV": 0.0, "absorption_of_a_small_sphere_in_water_um2_per_um3": {"400 to 700 nm": 11, "700 to 1350 nm": 3.9}, "mean_interband_ε2_from_800_to_2500_nm": 27}, "structure": {"cell": {"a": 3.34, "c": 11.448}, "sites": [["Nb", "4a", 0, 0, 0], ["P", "4a", 0, 0, 0.4171]], "relaxed_in": "r²SCAN", "starting_structure": "a calculated one from the Materials Project"}, "ground_state": {"method": "r²SCAN", "program": "dft", "energy_above_hull_meV_per_atom": 0, "magnetic_order": "none"}, "notes_on_the_results": {"notes": ["In this method it is a semimetal, whose few free carriers depend on how the Fermi level is smeared. Their plasma energy comes out about 1.4 eV (1.6 across c and 0.8 along c), which is too rough to count as a value, and the plasmon gets none either.", "The mean ε₂ of the transitions between bands is already over 1 at 0.3 eV, the lowest energy that is looked at, so no onset is given.", "The absorption of a small sphere of it in water has no strong, clear peak between 0.5 and 5 eV, but rises to 30 μm² per μm³ by 5 eV. The sphere's plasmon needs ε₁ near −3.5 and a small ε₂.", "From 5.70 eV to 5.88 eV, ε₁ is negative for one polarisation and positive for another. But to count as hyperbolic it has to be larger in size than ε₂ in both, and no such range is 0.05 eV wide. Within that stretch it comes nearest at 5.80 eV, where ε is −0.17 + 13i across c and 2.4 + 12i along c.", "The remaining notes are on the crystal's structure and ground state.", "The ground state's bands, in r²SCAN, touch or overlap only slightly, and that functional can close a real gap."]}, "run_times": {"this_property": ["r²SCAN single point with independent-particle optics (4 atoms, 972 k-points, 30 empty bands): 9.1 min on 4 vCPUs (AMD EPYC)."]}}